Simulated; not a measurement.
{"formula": "K2Al2O3F2", "space_group": "C2/m", "property": "relaxed structure and formation energy", "method": {"name": "r²SCAN", "program": "dft", "known_error": "On oxides and halides in our tests, it missed measured formation enthalpies by 0.07 eV per atom and volumes by 1% on average. Its competing phases and elements may have used any of our builds. Put on one zero, their energies agreed within 0.13 meV per atom in nine of ten, but about one magnetic run in fifty ended in another state."}, "notes": ["The hull is built from a list of measured and predicted phases of these elements, in the same method. Most of those were relaxed by a learned potential and then loosely by DFT, which in a few left the potential's cell as it was.", "A label such as K1 counts that element's sites, in the structure's order.", "The formation energy is relative to bcc K, fcc Al, O₂ molecules and F₂ molecules.", "Our list of phases has no other structure of this formula, so none was compared.", "The gap in r²SCAN is typically 20 to 30% too narrow, by our tests."], "caution": "Some of these results are doubtful; see the notes after them.", "structure": {"cell": {"a": 11.251, "b": 8.147, "c": 6.087, "beta": 91.72}, "sites": [["K", "4i", 0.1002, 0, 0.7421], ["K", "4i", 0.3387, 0, 0.3311], ["Al", "8j", 0.1257, 0.2982, 0.1468], ["O", "4e", 0.25, 0.25, 0], ["O", "4g", 0, 0.2363, 0], ["O", "4i", 0.3762, 0, 0.7646], ["F", "8j", 0.1318, 0.1834, 0.388]], "relaxed_in": "r²SCAN", "before_relaxation": {"source": "a calculated one from the Materials Project", "space_group": "C2/m", "cell": {"a": 11.387, "b": 8.286, "c": 6.187, "beta": 91.26}, "sites": [["K", "4i", 0.1016, 0, 0.7441], ["K", "4i", 0.3418, 0, 0.3302], ["Al", "8j", 0.1253, 0.2991, 0.1448], ["O", "4e", 0.25, 0.25, 0], ["O", "4g", 0, 0.2379, 0], ["O", "4i", 0.3779, 0, 0.7668], ["F", "8j", 0.1314, 0.1851, 0.386]]}}, "values": {"formation_energy_eV_per_atom": -3.122, "energy_above_hull_meV_per_atom": 23, "cohesive_energy_eV_per_atom": 5.25, "band_gap_eV": 4.8, "gap_is_direct": true, "least_direct_gap_eV": 4.8, "density_g_per_cm3": 2.6, "volume_Å3_per_atom": 15.49, "magnetic_order": "none", "dimensions_of_bonding": 3, "is_polar": false, "nearest_neighbours_Å": {"Al–O": 1.73, "Al–F": 1.74, "K–F": 2.66, "K–O": 2.66}, "neighbours": {"K1": "4 F (2 at 2.66 and 2 at 3.09 Å) and 5 O (2 at 2.75, 2 at 3.05 and 1 at 3.10 Å)", "K2": "7 O (1 at 2.66 and 6 at 3.01 to 3.49 Å), 4 F (2 at 2.80 and 2 at 3.11 Å) and 2 Al at 3.38 Å", "Al": "3 O at 1.73 Å and 1 F at 1.74 Å [AlO₃F tetrahedron, angles 104 to 115°]", "O1": "2 Al at 1.73 Å (180° apart) and 4 K (2 at 3.01 and 2 at 3.05 Å)", "O2": "2 Al at 1.73 Å (146° apart) and 4 K (2 at 2.75 and 2 at 3.49 Å)", "O3": "2 Al at 1.73 Å (144° apart) and 3 K (1 at 2.66, 1 at 3.10 and 1 at 3.28 Å)", "F": "1 Al at 1.74 Å and 4 K at 2.66 to 3.11 Å"}, "shortest_distances_of_other_pairs_Å": {"Al–Al": 3.29, "K–K": 3.66}, "lowest_mixture_of_other_formulas": [{"formula": "KAl11O17", "space_group": "P6_3/mmc", "share_of_atoms": 0.569, "formation_energy_eV_per_atom": -3.251, "structure_is_from": "the Materials Project"}, {"formula": "KF", "space_group": "Fm-3m", "share_of_atoms": 0.366, "formation_energy_eV_per_atom": -2.929, "structure_is_from": "the Materials Project"}, {"formula": "K3AlF6", "space_group": "I4/m", "share_of_atoms": 0.065, "formation_energy_eV_per_atom": -3.439, "structure_is_from": "the Materials Project"}], "energy_above_that_mixture_meV_per_atom": 23}, "notes_on_the_results": {"notes": ["A learned potential took the relaxation's first steps, and DFT finished it. Its relaxation looked for no distortion of lower symmetry, except any that an order of spins or orbitals brings. A separate calculation of its harmonic phonons, in the same method, gave an imaginary mode. That may mean that the crystal would distort at 0 K. These values are for the structure as given.", "Through its 3 O and 1 F, Al shares corners with 3 Al (Al–O–Al 144 to 180°). That count leaves out K.", "The relaxed crystal is itself among the listed phases, one from the Materials Project, and the Materials Project or the COD lists a sample in its space group.", "No moments survive from a start with parallel spins.", "The band gap is direct, at Γ."]}, "run_times": {"relaxation_and_ground_state": ["r²SCAN single point (18 atoms, 32 k-points, spin-polarised): 17 s on 4 vCPUs (AMD EPYC).", "r²SCAN single point (18 atoms, 144 k-points): 9 s on 16 vCPUs (AMD EPYC).", "r²SCAN relaxation (18 atoms, 32 k-points, 4 steps): 7 s on 16 vCPUs (AMD EPYC).", "r²SCAN single point with band energies (18 atoms, 32 k-points, bands at 74 k-points): 10 s on 16 vCPUs (AMD EPYC).", "r²SCAN single point with band energies (18 atoms, 32 k-points, bands at 5 k-points): 12 s on 4 vCPUs (AMD EPYC).", "Together these used 8.9 vCPU-minutes."]}}